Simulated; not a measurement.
{"formula": "NaEu2AlP3", "space_group": "C2/m", "property": "Mössbauer parameters", "of": {"nucleus": "151Eu"}, "method": {"name": "r²SCAN", "program": "dft", "known_error": "In our tests its isomer shifts missed 26 measured ones by 1.3 mm/s on average, of a range of 14."}, "notes": ["The parameters are for atoms at rest. Velocities are for the γ ray of 21.54 keV. The coupling is eQVzz, for the ground level's tabulated quadrupole moment Q of +903 mb (Stone, IAEA, INDC(NDS)-0833, 2021). A site's number counts its element's sites in the structure's order.", "The isomer shift is against EuF₃, from the density at the nucleus by a straight line that is fitted to the measured shifts of 26 sites. It spreads the shifts of Eu(II) about half as widely again as they are measured. For Eu(III) it has held only in oxides and a fluoride. Beside Cl and Br, r²SCAN left that ion partly divalent, and its shift 4 mm/s too low. We haven't compared this nucleus's calculated couplings with measured ones.", "Spin–orbit coupling is left out, which can move the gradients at and beside Eu. In our tests it moved some heavy elements' by next to nothing, and Bi's in Bi₂Se₃ by over half.", "The gradients are those of the magnetic state, whose order, uneven filling of the orbitals or slight distortion can give a site a gradient or an asymmetry that the structure's symmetry forbids.", "In a metal, Eu that is really trivalent or of intermediate valence can come out too nearly divalent, with a shift that is several mm/s too low.", "Where the asymmetry is near 1, the signs and Vzz's axis say little.", "The remaining notes are on the crystal's structure and ground state.", "r²SCAN can make the volume of a compound of divalent Eu 5% too small.", "r²SCAN can choose the wrong magnetic order in a metal."], "caution": "The crystal's structure or ground state is in some doubt; see the notes after the results.", "values": {"sites": {"Eu1": {"isomer_shift_mm_per_s": -9.4, "quadrupole_coupling_mm_per_s": -8.6, "Vzz_1e21_V_per_m2": -6.85, "asymmetry": 0.13, "Vzz_axis": "at 27° to its shortest bond (to P)"}, "Eu2": {"isomer_shift_mm_per_s": -9.6, "quadrupole_coupling_mm_per_s": -11.97, "Vzz_1e21_V_per_m2": -9.52, "asymmetry": 0.87, "Vzz_axis": "at 13° to its shortest bond (to P)"}, "Eu3": {"isomer_shift_mm_per_s": -11.0, "quadrupole_coupling_mm_per_s": 7.43, "Vzz_1e21_V_per_m2": 5.91, "asymmetry": 0.75, "Vzz_axis": "at 78° to its shortest bond (to P)"}}, "mean_isomer_shift_mm_per_s": -10.3}, "structure": {"cell": {"a": 13.312, "b": 8.85, "c": 11.386, "beta": 108.67}, "sites": [["Na", "4g", 0, 0.1956, 0], ["Na", "4i", 0.0159, 0, 0.7574], ["Eu", "4e", 0.25, 0.25, 0], ["Eu", "4h", 0, 0.2539, 0.5], ["Eu", "8j", 0.1896, 0.2701, 0.3198], ["Al", "4i", 0.3378, 0, 0.2671], ["Al", "4i", 0.4705, 0, 0.1159], ["P", "4i", 0.1597, 0, 0.4946], ["P", "4i", 0.1634, 0, 0.1314], ["P", "4i", 0.329, 0, 0.4788], ["P", "4i", 0.3572, 0, 0.8995], ["P", "8j", 0.0639, 0.292, 0.7723]], "relaxed_in": "r²SCAN", "starting_structure": "a calculated one from the Materials Project"}, "ground_state": {"method": "r²SCAN", "program": "dft", "energy_above_hull_meV_per_atom": 0, "magnetic_order": "ferromagnetic", "kind_of_order_is_decided_in_this_method": false}, "notes_on_the_results": {"notes": ["No hyperfine field is given, since in our tests at Eu and Gd its contact part was 3 to 8 times the whole measured field.", "The remaining notes are on the crystal's structure and ground state.", "The magnetic order is undecided, since the lowest states are too close to rank with confidence.", "r²SCAN puts europium's filled 4f states too high, which often closes a gap, and then makes its magnetic order unreliable. In that functional the crystal's electrons nearly fill whole bands, so the real one may well be a semiconductor."]}, "run_times": {"this_property": ["r²SCAN single point with electric field gradients, 2 runs (28 atoms, spin-polarised): 93 s (96 k-points) and 2.0 min (180 k-points) on 16 vCPUs (AMD EPYC)."]}}